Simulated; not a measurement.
{"formula": "Pd3CuAu4", "space_group": "C2/m", "property": "Mössbauer parameters", "of": {"nucleus": "197Au"}, "method": {"name": "r²SCAN", "program": "dft", "known_error": "Those of linear gold(I) were 11 to 38% too small, and those of square-planar gold(III) up to 1.9 mm/s off, most of all where the measured one is near zero."}, "notes": ["Spin–orbit coupling is left out, which can move the gradients at and beside Au. In our tests it moved some heavy elements' by next to nothing, and Bi's in Bi₂Se₃ by over half."], "values": {"sites": {"Au1": {"isomer_shift_mm_per_s": null, "quadrupole_splitting_mm_per_s": -0.33, "Vzz_1e21_V_per_m2": -3.13, "asymmetry": 0.09, "Vzz_axis": "at 16° to its shortest bond (to Pd)"}, "Au2": {"isomer_shift_mm_per_s": null, "quadrupole_splitting_mm_per_s": 0.36, "Vzz_1e21_V_per_m2": 3.41, "asymmetry": 0.01, "Vzz_axis": "at 19° to its shortest bond (to Cu)"}}}, "structure": {"cell": {"a": 8.761, "b": 4.042, "c": 8.035, "beta": 117.27}, "sites": [["Pd", "2a", 0, 0, 0], ["Pd", "4i", 0.4988, 0, 0.2556], ["Cu", "2c", 0, 0, 0.5], ["Au", "4i", 0.2498, 0, 0.3777], ["Au", "4i", 0.2487, 0, 0.8709]], "relaxed_in": "r²SCAN", "starting_structure": "a calculated one from the Alexandria database"}, "ground_state": {"method": "r²SCAN", "program": "dft", "energy_above_hull_meV_per_atom": 18, "magnetic_order": "none"}, "notes_on_the_results": {"notes": ["The parameters are for atoms at rest. Velocities are for the γ ray of 77.3 keV. The splitting has the sign of eQVzz, for the ground level's tabulated quadrupole moment Q of +547 mb (Stone, IAEA, INDC(NDS)-0833, 2021). A site's number counts its element's sites in the structure's order.", "At Au1 the isomer shift comes out as +0.65 mm/s.", "At Au2 the isomer shift comes out as +0.47 mm/s.", "By Löwdin's projections in the DFT code, Au1's d orbitals hold 9.74 electrons, and dxy + dx²−y² − (dxz + dyz)/2 − dz² is +0.01, with z along the axis of Vzz; Au2's d orbitals hold 9.73 electrons, and dxy + dx²−y² − (dxz + dyz)/2 − dz² is 0.00, with z along the axis of Vzz. These counts move charge from anions to cations, so they compare only between sites with like neighbours, and to about 0.03 electron. A positive imbalance makes Vzz more positive, but uneven p orbitals, which aren't counted, often outweigh it.", "The isomer shift is against a source in Pt, from the density at the nucleus by a straight line that is fitted to the measured shifts of 12 sites. It misses those by nearly a fifth of their range, so the shift isn't given as a value."]}, "run_times": {"this_property": ["r²SCAN single point with electric field gradients (8 atoms, 3,200 k-points): 71 s on 16 vCPUs (Intel Xeon).", "r²SCAN single point with electric field gradients on a coarser k-mesh as a check (8 atoms, 1,620 k-points): 1.9 min on 4 vCPUs (Intel Xeon).", "r²SCAN single point (8 atoms, 720 k-points): 17 s on 16 vCPUs (AMD EPYC).", "Together these used 31 vCPU-minutes."]}}